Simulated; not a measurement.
{"formula": "LaYbSe3", "space_group": "Cmcm", "property": "plasma frequency and Fermi velocity", "method": {"name": "r²SCAN+rVV10", "program": "The DFT code and BoltzTraP2 26.3.1", "known_error": "In our tests on 28 metals, its plasma frequencies missed the measured ones by 13% in the median and were mostly too high, most of all in the magnets Fe and FeSn, at 1.7 and 2.6 times the measured."}, "notes": ["BoltzTraP2 interpolated the bands from 312 irreducible k-points. The sums over the Fermi surface are at 300 K, without spin–orbit coupling. The plasma frequency is Drude's, unscreened. All electrons are taken to have one mean free path λ, which isn't calculated. Correlations that make electrons heavier are left out.", "These are the figures of the magnetic order that is given, and can change much with that order.", "The remaining notes are on the crystal's structure and ground state.", "r²SCAN binds trivalent Yb too weakly, by about 0.6 eV for each Yb atom beyond its usual error, and divalent YbCl₂ by 0.4, in our tests against measurement. It also puts Yb's filled 4f levels too high, which narrows the gap of a compound of divalent Yb or closes it.", "r²SCAN+rVV10 can give a metal moments that are too large, or that the real one lacks, and can choose the wrong order."], "caution": "Some of these results are doubtful; see the notes after them.", "structure": {"cell": {"a": 4.095, "b": 13.018, "c": 10.036}, "sites": [["La", "4c", 0, 0.2524, 0.25], ["Yb", "4a", 0, 0, 0], ["Se", "4c", 0, 0.9178, 0.25], ["Se", "8f", 0, 0.3562, 0.5634]], "relaxed_in": "r²SCAN+rVV10", "starting_structure": "a measured one from the Crystallography Open Database"}, "values": {"plasma_frequency_eV": 0.55, "rms_fermi_velocity_1e5_m_per_s": 1.23, "resistivity_times_mean_free_path_1e-16_ohm_m2": 272, "lowest_plasma_frequency_eV": 0.45, "highest_plasma_frequency_eV": 0.64, "resistivity_times_mean_free_path_along_best_axis_1e-16_ohm_m2": 225, "resistivity_times_mean_free_path_along_worst_axis_1e-16_ohm_m2": 385}, "ground_state": {"method": "r²SCAN+rVV10", "program": "dft", "energy_above_hull_meV_per_atom": 34, "magnetic_order": "antiferromagnetic"}, "notes_on_the_results": {"notes": ["The plasma frequency is 0.64 eV along a, 0.54 along b and 0.45 along c, with a root mean square of 0.55. On their own k-mesh, these sums have 0.20 states per eV and atom at the Fermi level.", "The resistivity times λ is 225 × 10⁻¹⁶ Ω m² along a, 251 along b and 385 along c, with a harmonic mean of 272.", "In this method it has few carriers, whose number rests on a slight overlap of the bands, so these figures are only rough.", "The remaining notes are on the crystal's structure and ground state.", "Learned potentials relaxed some other structures of this formula and put them higher, and DFT didn't calculate them, so one may still be lower.", "With an open 4f shell on Yb, the crystal may really have a gap: in our tests r²SCAN left none in NaYbS₂, to which HSE06 gave 2.2 eV.", "Spin–orbit coupling takes the ground state's density of states at the Fermi level from 0.30 to 0.41 per eV per atom."]}, "run_times": {"this_property": ["r²SCAN+rVV10 single point with band energies, with its SCF unconverged, 3 runs (20 atoms, 200 k-points, spin-polarised): from 6.0 min (bands at 312 k-points) to 9.4 min (bands at 126 k-points) on 16 vCPUs (AMD EPYC), summing to 22 min.", "r²SCAN+rVV10 single point with band energies, 8 runs (20 atoms, 200 k-points, spin-polarised): from 5.9 min to 24 min (both of those: bands at 50 k-points) on 32 vCPUs (AMD EPYC), summing to 2.0 h.", "BoltzTraP2, band interpolation and Boltzmann transport, 3 runs (20 atoms, 16 bands): from 3 s (50 irreducible k-points) to 4 s (126 irreducible k-points) on 4 vCPUs, summing to 10 s.", "Together these used 70 vCPU-hours."]}}